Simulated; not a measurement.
{"formula": "In2AsP", "space_group": "P-4m2", "property": "vacancy", "of": {"defect": "As vacancy", "charge": 0}, "method": {"name": "r²SCAN+rVV10 supercell, relaxed in a fixed cell", "program": "dft", "known_error": "In 25 pure metals the vacancy's energy was 0.3 eV from the measured one on average and up to 1.1 eV off, and five vacancies other than O's in compounds with a gap were 0.2 to 1.1 eV too low; no alloy or metallic compound was checked, and of magnetic compounds only two oxides, whose O vacancies were 0.3 and 0.9 eV too high."}, "notes": ["It is in a supercell of 64 atoms that repeats every 12.0 Å.", "In the compound the chemical potential of As is at most its element's, and wherever it is lower, the vacancy costs less by as much.", "Only the neutral defect was calculated, though in a crystal with a gap a charged one may cost less."], "caution": "Some of these results are doubtful; see the notes after them.", "structure": {"cell": {"a": 4.231, "c": 5.98}, "sites": [["In", "2g", 0, 0.5, 0.2578], ["As", "1a", 0, 0, 0], ["P", "1c", 0.5, 0.5, 0.5]], "relaxed_in": "r²SCAN+rVV10", "starting_structure": "a calculated one from the Materials Project"}, "values": {"formation_energy_with_its_atom_put_in_its_element_eV": 2.87, "the_same_with_no_atom_moved_eV": 3.03, "element_as": "grey As (space group R-3m)", "change_of_net_moment_muB": 0.9}, "ground_state": {"method": "r²SCAN+rVV10", "program": "dft", "energy_above_hull_meV_per_atom": 5, "magnetic_order": "none"}, "notes_on_the_results": {"notes": ["In the unrelaxed cell, electrons or holes crowd the bands, for which our own rough estimate has taken 0.43 eV off. Without such corrections, relaxing gains 0.58 eV.", "Relaxing moves the nearest atoms: 4 In by 0.33 Å inwards on average. The distances that shorten by 0.4 Å or more, to under 3.6 Å, are 2 In–In from 4.23 to 3.36 Å.", "The crystal's gap in r²SCAN+rVV10 is 0.57 eV, and the vacancy leaves 1.0 electrons in it, about 0.2 eV above the valence band (from −0.1 to 0.8 eV in this cell).", "A learned potential (PET-OMat) gave DFT its first guess, and found no other low minimum by pushing the atoms around this vacancy. From the undistorted crystal, DFT reached the same energy.", "The remaining notes are on the crystal's structure and ground state.", "At its size, the gap in r²SCAN+rVV10 is typically 20 to 40% too narrow, by our tests, and can be under half the real one."]}, "run_times": {"this_property": ["The learned potential PET-OMat, relaxations of a supercell with a vacancy (63 atoms, 1 defect position): 27 s on 16 vCPUs (Intel Xeon).", "r²SCAN+rVV10 relaxation in a fixed cell, 5 runs (9 k-points): from 38 s (64 atoms, 4 steps) to 58 s (63 atoms, 6 steps) on 16 vCPUs (AMD EPYC), summing to 4.1 min.", "r²SCAN+rVV10 single point, 6 runs (63 atoms, spin-polarised): from 46 s (9 k-points) to 1.8 min (32 k-points) on 16 vCPUs (AMD EPYC), summing to 6.2 min.", "r²SCAN+rVV10 single point, 2 runs (4 atoms): 8 s (144 k-points) and 10 s (512 k-points) on 4 vCPUs (AMD EPYC).", "Together these used 2.9 vCPU-hours.", "Its runs, timed or not, include those on the perfect crystal, but not any shared ones behind its element's energy."]}}